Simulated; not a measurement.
{"formula": "CsSnS3", "space_group": "P-1", "property": "lattice thermal conductivity", "of": {"temperature_K": 300}, "method": {"name": "the phonons' Boltzmann equation with three-phonon, four-phonon and isotope scattering, and wave-like tunnelling between branches, on forces from r²SCAN+rVV10", "program": "The DFT code, phono3py 4.13 and FourPhonon 1.3, with our own scripts for the force constants", "known_error": "In our test of r²SCAN near 300 K on 44 crystals that are bonded in three dimensions, it lay typically 13% above single crystals' measured values and 50% above polycrystals', and one in ten was off by a factor of 2."}, "notes": ["The crystal is taken as perfectly ordered, and any mixing of its elements on one kind of site, as in a solid solution, would usually lower the conductivity, and greatly if their masses differ widely.", "The conductivity is a mean over directions, for the perfect lattice as it is at 0 K, whether or not that survives to this temperature.", "The force constants were fitted to the forces in 142 randomly displaced supercells, with Born charges found by perturbation theory with r²SCAN.", "The strongest bonds set the cubic forces' share, which says little of a loosely held atom.", "The carriers' medians are weighted by the heat that each mode carries, and that of the free path needn't be the product of the other two. These medians follow whichever modes still carry the heat, so more scattering can raise them.", "The carriers' speed along a direction is only its part that way, and the figures that name no direction are of the mean.", "Branches are counted from the lowest at each wavevector.", "The phonons' mesh has 891 wavevectors, and a listed mode's share of the heat is that of all its equivalent wavevectors together. The modes nearest Γ also stand for the longer waves that the mesh misses, so their shares, and those of the lowest frequencies, depend on the mesh.", "Tunnelling between branches is in the conductivity, and is left out of the shares of the heat and of the medians.", "An element's sites are numbered in the order in which the structure lists them.", "Wavevectors q are in the reciprocal axes of the conventional cell.", "The values leave out spin–orbit coupling.", "The remaining notes are on the crystal's structure and ground state.", "The gap in r²SCAN+rVV10 is typically 20 to 30% too narrow, by our tests."], "structure": {"cell": {"a": 6.794, "b": 7.002, "c": 7.706, "alpha": 94.4, "beta": 115.46, "gamma": 109.41}, "sites": [["Cs", "2i", 0.2342, 0.1845, 0.3703], ["Sn", "2i", 0.2242, 0.5166, 0.9259], ["S", "2i", 0.1695, 0.6109, 0.6066], ["S", "2i", 0.2217, 0.6971, 0.2066], ["S", "2i", 0.3386, 0.2235, 0.9463]], "relaxed_in": "r²SCAN+rVV10", "starting_structure": "a calculated one from the Materials Project"}, "values": {"conductivity_W_per_m_K": 1.2, "conductivity_by_axis_W_per_m_K": {"a": 1.9, "b": 0.69, "c": 1.2}, "principal_conductivities_W_per_m_K": [0.54, 1.2, 1.9], "isotopically_pure_conductivity_W_per_m_K": 1.2, "conductivity_in_100_nm_grains_W_per_m_K": 0.93, "conductivity_by_axis_within_one_100_nm_grain_W_per_m_K": {"a": 1.5, "b": 0.55, "c": 0.95}, "frequency_below_which_heat_is_carried_in_100_nm_grains_cm-1": {"50%": 34, "90%": 217}, "percent_of_heat_by_the_lowest_three_branches_in_100_nm_grains": 57, "lattice_thermal_diffusivity_mm2_per_s": 0.94, "isochoric_heat_capacity_MJ_per_m3_K": 1.27, "heat_carriers": {"median_free_path_nm": 18, "median_speed_km_per_s": 1.8, "median_lifetime_ps": 9.5, "percent_of_heat_capacity_that_carries_half_the_heat": 1.0}, "heat_carriers_along_the_best_direction": {"median_speed_km_per_s": 1.6, "median_lifetime_ps": 8.0, "percent_of_heat_capacity_that_carries_half_the_heat": 0.96}, "heat_carriers_along_the_worst_direction": {"median_speed_km_per_s": 0.88, "median_lifetime_ps": 12, "percent_of_heat_capacity_that_carries_half_the_heat": 0.5}, "frequency_below_which_heat_is_carried_cm-1": {"50%": 26, "90%": 144}, "percent_of_heat_by_frequency_cm-1": {"0 to 25": 47, "25 to 50": 23, "50 to 75": 7, "75 to 100": 4, "100 to 125": 4, "125 to 150": 5, "150 to 175": 2, "175 to 200": 0, "200 to 225": 0, "225 to 250": 3, "over 250": 5}, "percent_of_heat_by_branch": {"1": 24, "2": 20, "3": 23, "4": 4, "5": 2, "6": 1, "7 to 30": 26}, "modes_that_carry_the_most_heat": [{"branch": 3, "at": "q = (1/11, −1/9, 0)", "equivalent_wavevectors": 2, "frequency_cm-1": 21, "speed_km_per_s": 3.9, "lifetime_ps": 31, "percent_of_heat": 2.6}, {"branch": 3, "at": "q = (0, 0, 1/9)", "equivalent_wavevectors": 2, "frequency_cm-1": 19, "speed_km_per_s": 3.4, "lifetime_ps": 42, "percent_of_heat": 2.6}, {"branch": 3, "at": "q = (1/11, 0, −1/9)", "equivalent_wavevectors": 2, "frequency_cm-1": 23, "speed_km_per_s": 4.0, "lifetime_ps": 29, "percent_of_heat": 2.5}, {"branch": 2, "at": "q = (1/11, 0, 0)", "equivalent_wavevectors": 2, "frequency_cm-1": 12, "speed_km_per_s": 2.4, "lifetime_ps": 70, "percent_of_heat": 2.0}, {"branch": 3, "at": "q = (0, 1/9, −1/9)", "equivalent_wavevectors": 2, "frequency_cm-1": 18, "speed_km_per_s": 3.1, "lifetime_ps": 37, "percent_of_heat": 1.9}, {"branch": 3, "at": "q = (1/11, 0, 0)", "equivalent_wavevectors": 2, "frequency_cm-1": 22, "speed_km_per_s": 4.1, "lifetime_ps": 23, "percent_of_heat": 1.8}, {"branch": 3, "at": "q = (0, 1/9, 0)", "equivalent_wavevectors": 2, "frequency_cm-1": 14, "speed_km_per_s": 2.7, "lifetime_ps": 34, "percent_of_heat": 1.3}, {"branch": 3, "at": "q = (1/11, 1/9, −1/9)", "equivalent_wavevectors": 2, "frequency_cm-1": 24, "speed_km_per_s": 3.8, "lifetime_ps": 20, "percent_of_heat": 1.3}], "heat_capacity_weighted_anharmonic_linewidth_percent_of_frequency": 3.7, "cubic_forces_at_classical_thermal_displacements_percent_of_harmonic": 19, "four_phonon_percent_of_heat_carrying_phonons_scattering": 15, "tunnelling_percent_of_conductivity": 11}, "ground_state": {"method": "r²SCAN+rVV10", "program": "dft", "energy_above_hull_meV_per_atom": 0, "magnetic_order": "none"}, "notes_on_the_results": {"notes": ["The direction of the lowest principal value lies 19° from the normal to a and c.", "The conductivity would be 17% higher without four-phonon scattering, and 1% lower in the relaxation-time approximation.", "Our own correction for the longest sound waves, which phono3py's mesh samples poorly, gives 11% of the conductivity.", "The grains' walls are taken to scatter every phonon. The conductivity in grains includes 0.14 W/(m K) of tunnelling, which was calculated again with the walls' scattering added to the modes' widths. The values by axis within one grain include tunnelling.", "Tunnelling isn't calculated again for the mean values without four-phonon scattering and with one isotope of each element, but is held at 0.14 W/(m K).", "By the fitted force constants, the lowest optical mode at Γ is 46 cm⁻¹, moving the atoms mostly along c, with 97% of its kinetic energy on Cs; and the lowest mode of the waves that double the cell, at q = (0, 1/2, 0), is 13 cm⁻¹, moving the atoms mostly along c, with 36% of its kinetic energy on Sn, 34% on Cs and 29% on S (11% on S3). Under 40 cm⁻¹ the fit can be off by tens of cm⁻¹, and can hide a weak instability. A mode can be low because its atoms are heavy, so these shares needn't show which atom is held most loosely.", "A separate calculation of its harmonic spectrum, by frozen waves, found no imaginary mode at its own wavevectors."]}, "run_times": {"this_property": ["Drawing of randomly displaced supercells: 1 s on 4 vCPUs (AMD EPYC).", "r²SCAN+rVV10 single point, 132 runs: from 7 s (40 atoms, 6 k-points) to 19 s (50 atoms, 12 k-points) on 16 vCPUs, summing to 23 min.", "r²SCAN+rVV10 single point, 14 runs (30 atoms, 6 k-points): 17 to 21 s each on 4 vCPUs (AMD EPYC), summing to 4.5 min.", "r²SCAN DFPT permittivity and Born charges with their ground state (10 atoms, 48 k-points, further k-points of its own for the field's response): 22 s on 16 vCPUs (AMD EPYC).", "phono3py and FourPhonon, phonon Boltzmann transport with three-phonon scattering and randomly sampled four-phonon processes, after a fit of force constants to given forces (10 atoms, 891 three-phonon q-points): 10 min on 16 vCPUs (AMD EPYC).", "Together these used 9.3 vCPU-hours."]}}